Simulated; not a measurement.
{"formula": "Ba2TiSnO6", "space_group": "Fm-3m", "property": "electric field gradients and quadrupole couplings", "method": {"name": "r²SCAN", "program": "dft", "known_error": "In our tests on 74 crystals, 83 quadrupole couplings of various elements lay typically 10% from the measured ones, and within 25% four times in five, though small ones can be far off."}, "notes": ["The gradients are for atoms at rest. Vzz is the tensor's principal value of largest size. A coupling is the size of eQVzz/h, for the isotope's tabulated quadrupole moment Q (Stone, IAEA, INDC(NDS)-0833, 2021).", "Spin–orbit coupling is left out, which can move the gradients at and beside Sn. In our tests it moved some heavy elements' by next to nothing, and Bi's in Bi₂Se₃ by over half.", "The remaining notes are on the crystal's structure and ground state.", "In a wide-gap oxide of Ti, V, Nb, Ta, Mo or W, the gap in r²SCAN is typically 0 to 15% below the measured edge of absorption, by our tests."], "values": {"sites": {"Ba": {"Vzz_1e21_V_per_m2": 0.0}, "Ti": {"Vzz_1e21_V_per_m2": 0.0}, "Sn": {"Vzz_1e21_V_per_m2": 0.0}, "O": {"Vzz_1e21_V_per_m2": 6.96, "asymmetry": 0.0, "Vzz_axis": "along ⟨100⟩ (along its bonds to Sn and Ti)", "isotope": "17O", "quadrupole_coupling_size_MHz": 4.31, "highest_NQR_line_MHz": 1.29}}}, "structure": {"cell": {"a": 8.124}, "sites": [["Ba", "8c", 0.25, 0.25, 0.25], ["Ti", "4a", 0, 0, 0], ["Sn", "4b", 0.5, 0.5, 0.5], ["O", "24e", 0.2441, 0, 0]], "relaxed_in": "r²SCAN", "starting_structure": "a calculated one from the Alexandria database"}, "ground_state": {"method": "r²SCAN", "program": "dft", "energy_above_hull_meV_per_atom": 0, "magnetic_order": "none"}, "notes_on_the_results": {"notes": ["Among the atoms of O, Vzz lies along 3 different directions.", "By Löwdin's projections, O's p orbital along the axis of Vzz holds 1.56 electrons, and the two across it 1.72 each on average. These counts move charge from anions to cations, so they compare only between sites with like neighbours, and to about 0.03 electron. In our tests an imbalance of under 0.2 electron followed the gradient poorly."]}, "run_times": {"this_property": ["r²SCAN single point with electric field gradients (10 atoms, 7×7×7 k-mesh): 6 s on 4 vCPUs (AMD EPYC).", "r²SCAN single point (10 atoms, 7×7×7 k-mesh): 7 s on 4 vCPUs (AMD EPYC).", "Together these used 52 vCPU-seconds."]}}